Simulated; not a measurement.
{"formula": "Ta3P", "space_group": "P4_2/n", "property": "surface energy and work function", "of": {"face": "(1 0 0)", "termination": "TaP, with Ta at 0.10 Å beneath it as cut"}, "method": {"name": "r²SCAN on a slab", "program": "dft", "known_error": "In our r²SCAN tests, work functions were 0.2 eV too low on average and up to 0.7 (37 faces of 16 crystals), and five elements' mean surface energies within 21% of measurement; compounds' are untested."}, "notes": ["The surface stress is rough: in our test on one face of a metal, it went from 0.8 to 1.9 N/m with the mesh and the thickness.", "The cut breaks 39.1 Ta–Ta (2.84 to 3.41 Å) and 19.6 Ta–P (2.56 to 3.13 Å) bonds per nm², for the two new faces together.", "The slab is bare and stoichiometric. A learned potential (PET-OMat) chose its cut and starting positions, from which r²SCAN relaxed it. A reconstruction may have been missed, and no other thickness was tried.", "The values leave out spin–orbit coupling."], "values": {"surface_energy_J_per_m2": 2.81, "work_function_eV": 3.76, "tensile_surface_stress_averaged_over_directions_N_per_m": 3.0, "outer_atoms_move_out_from_slab_middle_A": {"P": -0.05, "Ta": -0.17}}, "structure": {"origin_choice": 2, "cell": {"a": 10.165, "c": 5.027}, "sites": [["Ta", "8g", 0.0442, 0.5536, 0.2459], ["Ta", "8g", 0.1045, 0.2452, 0.0063], ["Ta", "8g", 0.1552, 0.6596, 0.7405], ["P", "8g", 0.0425, 0.2397, 0.5083]], "relaxed_in": "r²SCAN", "starting_structure": "a measured one from the Crystallography Open Database", "slab": {"atoms": 64, "thickness_A": 20.3, "surface_cell": {"a": 5.03, "b": 10.17, "gamma": 90.0}}}, "ground_state": {"method": "r²SCAN", "program": "dft", "energy_above_hull_meV_per_atom": 0, "magnetic_order": "none"}, "run_times": {"this_property": ["The learned potential PET-OMat, first guess at the structure, which DFT may not use (32 atoms): 12 s on 4 vCPUs (AMD EPYC).", "The learned potential PET-OMat, screening and relaxations of candidate slabs, 4 runs: from 32 s (at most 112 atoms, 1 face) to 1.7 min (at most 181 atoms, 4 faces) on 16 vCPUs (Intel Xeon), summing to 4.5 min.", "r²SCAN relaxation in a fixed cell, 4 runs (cell with vacuum): from 1.9 min (64 atoms, 24 k-points, 8 steps) to 4.7 min (96 atoms, 16 k-points, 8 steps) on 16 vCPUs (AMD EPYC), summing to 12 min.", "r²SCAN single point, 7 runs: from 42 s (32 atoms, 468 k-points) to 3.1 min (96 atoms, 36 k-points, cell with vacuum) on 16 vCPUs (AMD EPYC), summing to 12 min.", "Together these used 7.7 vCPU-hours.", "These runs were for 4 cuts of its faces together."]}}